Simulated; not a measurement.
{"formula": "C6H9N2O5P", "space_group": "Cc", "property": "orbital make-up of the electronic states", "method": {"name": "r²SCAN+rVV10, with Löwdin's projections of the states", "program": "our DFT code", "known_error": "In our tests on 61 crystals, our DFT code and VASP agreed within 0.05 eV on a centre and 1 point on a share nine times in ten, but another choice of orbitals often changes a share by 10 to 60% of itself, and typically moves a centre by 0.1 eV, or by 0.3 for an early metal's d and 0.7 for a metal's p."}, "notes": ["Our DFT code projects the states on free atoms' orbitals, made orthogonal by Löwdin's method, and our own script averages over energy, so counts and shares are approximate.", "A shell's centre is the mean energy of the middle 80% of its filled states, over all its element's atoms, and its marks are the means around their 10% and 90% points. Its count includes its share of the bonds, so a formally empty shell has one too.", "Energies are from the valence-band top, and states are counted down to −12 eV. A shell may have gaps between its marks, so its centre is a mean and needn't be a level. Weight in a distant band can pull a mark far out, and the centre too.", "The shares of the highest filled and the lowest empty state are means over any states that are degenerate with them. Those within 0.3 eV can differ, since a flatter band nearby can outweigh that state.", "The rest of the states lies in shells that aren't named, such as most elements' outer s, or in no orbital, as between the atoms.", "The remaining notes are on the crystal's structure and ground state.", "In a crystal of molecules, the gap in r²SCAN+rVV10 was typically 35 to 45% narrower than by G₀W₀ in our tests."], "caution": "Some of these results are doubtful; see the notes after them.", "values": {"filled_shells": {"C 2p": {"electrons_per_atom": 2.7, "centre_eV": -4.93, "lower_mark_eV": -10.0, "upper_mark_eV": -1.2}, "H 1s": {"electrons_per_atom": 0.6, "centre_eV": -6.45, "lower_mark_eV": -9.7, "upper_mark_eV": -3.3}, "P 3p": {"electrons_per_atom": 1.1, "centre_eV": -5.03, "lower_mark_eV": -7.9, "upper_mark_eV": -2.4}, "O 2p": {"electrons_per_atom": 5.0, "centre_eV": -2.6, "lower_mark_eV": -7.0, "upper_mark_eV": -0.2}, "N 2p": {"electrons_per_atom": 3.8, "centre_eV": -5.45, "lower_mark_eV": -9.8, "upper_mark_eV": -0.6}}, "shares_within_0.3_eV_of_the_valence_band_top_percent": {"O 2p": 83, "C 2p": 8, "N 2p": 6, "H 1s": 1, "the rest": 2}, "shares_within_0.3_eV_of_the_conduction_band_bottom_percent": {"C 2p": 67, "N 2p": 24, "O 2p": 5, "the rest": 3}, "shares_of_the_highest_filled_state_percent": {"O 2p": 76, "C 2p": 12, "N 2p": 7, "H 1s": 1, "the rest": 4}, "shares_of_the_lowest_empty_state_percent": {"C 2p": 67, "N 2p": 23, "O 2p": 6, "the rest": 4}}, "structure": {"cell": {"a": 4.767, "b": 23.509, "c": 8.057, "beta": 106.55}, "sites": [["C", "4a", 0, 0.0953, 0], ["C", "4a", 0.0626, 0.179, 0.7739], ["C", "4a", 0.1705, 0.125, 0.7673], ["C", "4a", 0.2969, 0.2505, 0.408], ["C", "4a", 0.384, 0.3514, 0.5107], ["C", "4a", 0.4204, 0.3088, 0.3986], ["H", "4a", 0.0851, 0.2104, 0.6806], ["H", "4a", 0.1017, 0.4809, 0.1665], ["H", "4a", 0.1714, 0.2867, 0.8851], ["H", "4a", 0.2762, 0.1114, 0.6714], ["H", "4a", 0.2308, 0.0457, 0.8645], ["H", "4a", 0.2693, 0.3436, 0.6067], ["H", "4a", 0.3893, 0.1662, 0.3952], ["H", "4a", 0.4608, 0.4151, 0.8721], ["H", "4a", 0.4835, 0.4401, 0.5826], ["P", "4a", 0.0277, 0.4472, 0.9038], ["O", "4a", 0.0523, 0.2458, 0.4315], ["O", "4a", 0.2199, 0.4668, 0.0882], ["O", "4a", 0.2378, 0.411, 0.8285], ["O", "4a", 0.2833, 0.0916, 0.4198], ["O", "4a", 0.4195, 0.0012, 0.2895], ["N", "4a", 0.1409, 0.0855, 0.8808], ["N", "4a", 0.462, 0.2069, 0.388]], "relaxed_in": "r²SCAN+rVV10", "starting_structure": "a measured one from the Crystallography Open Database"}, "ground_state": {"method": "r²SCAN+rVV10", "program": "our DFT code", "energy_above_hull_meV_per_atom": 149, "magnetic_order": "none"}, "notes_on_the_results": {"notes": ["What a shell has below the lowest energy that is counted, as in the 2s bands of N, O and F, is left out, so its count can be short. That limit may run through a band here, so the marks and centres of C 2p may depend on it.", "The remaining notes are on the crystal's structure and ground state.", "Its volume ends 5% smaller than in the measured structure from which it began. The calculation leaves out thermal and zero-point expansion."]}, "run_times": {"this_property": ["Our DFT code, r²SCAN+rVV10 single point with density of states (46 atoms, 144 k-points, 1,183-point k-mesh for the density of states): 5.2 min on 16 vCPUs (Intel Xeon)."]}}